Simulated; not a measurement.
{"formula": "Sr2Pb2GdCu3O8", "space_group": "P4/mmm", "property": "electric field gradients and quadrupole couplings", "method": {"name": "r²SCAN+U (U = 3 eV on Cu)", "program": "dft", "known_error": "In our tests on 74 crystals, none a known magnet or with a U, 83 quadrupole couplings lay typically 10% from the measured ones, but small ones can be far off, and in four salts with nearly degenerate d orbitals Fe's Mössbauer splittings were mostly 1.6 to 3 times too large."}, "notes": ["The gradients are for atoms at rest. Vzz is the tensor's principal value of largest size. A coupling is the size of eQVzz/h, for the isotope's tabulated quadrupole moment Q (Stone, IAEA, INDC(NDS)-0833, 2021). A site's number counts its element's sites in the structure's order.", "Spin–orbit coupling is left out, which can move the gradients at and beside Pb and Gd. In our tests it moved some heavy elements' by next to nothing, and Bi's in Bi₂Se₃ by over half.", "The gradient at Gd is less sure than the known error says: in our tests on three metals, Gd's was 0.4 to 1.6 times the measured one.", "We haven't compared a gradient at Pb with measurement, so the known error doesn't cover it.", "The gradients are those of the magnetic state, whose order, uneven filling of the orbitals or slight distortion can give a site a gradient or an asymmetry that the structure's symmetry forbids. Where it makes a site's atoms differ, the largest is given. An NQR line leaves out the hyperfine field of that order, which would split it.", "The remaining notes are on the crystal's structure and ground state.", "In our tests on ten oxides and oxychlorides of divalent Cu, the gap in r²SCAN with a U missed measured ones by 0.4 eV on average, and was from 1.0 too narrow to 0.4 too wide.", "With spin–orbit coupling a gap in r²SCAN+U is usually too narrow, so it needn't be nearer the real one than the gap without.", "r²SCAN+U can choose the wrong magnetic order, or give one to a crystal that really has none.", "Where Cu is beyond divalent, the gap and the moments can be false: r²SCAN with a U gave both to LaCuO₃, whose films are paramagnetic metals (Wang et al., arXiv:2504.07369, 2025)."], "caution": "The crystal's structure or ground state is in some doubt; see the notes after the results.", "structure": {"cell": {"a": 3.82, "c": 15.845}, "sites": [["Sr", "2g", 0, 0, 0.2205], ["Pb", "2h", 0.5, 0.5, 0.3865], ["Gd", "1a", 0, 0, 0], ["Cu", "1b", 0, 0, 0.5], ["Cu", "2h", 0.5, 0.5, 0.1067], ["O", "2g", 0, 0, 0.3826], ["O", "2h", 0.5, 0.5, 0.2511], ["O", "4i", 0, 0.5, 0.0938]], "relaxed_in": "r²SCAN+U (U = 3 eV on Cu)", "starting_structure": "a calculated one from the Materials Project"}, "values": {"sites": {"Sr": {"Vzz_1e21_V_per_m2": -1.54, "asymmetry": 0.0, "isotope": "87Sr", "quadrupole_coupling_size_MHz": 11.3, "highest_NQR_line_MHz": 1.89}, "Pb": {"Vzz_1e21_V_per_m2": -63.3, "asymmetry": 0.0}, "Gd": {"Vzz_1e21_V_per_m2": -7.61, "asymmetry": 0.0, "isotope": "155Gd", "quadrupole_coupling_size_MHz": 234, "highest_NQR_line_MHz": 117}, "Cu1": {"Vzz_1e21_V_per_m2": -12.6, "asymmetry": 0.0, "Vzz_axis": "along c (towards a neighbouring O)", "isotope": "63Cu", "quadrupole_coupling_size_MHz": 67.2, "highest_NQR_line_MHz": 33.6}, "Cu2": {"Vzz_1e21_V_per_m2": -9.82, "asymmetry": 0.0, "Vzz_axis": "along c", "isotope": "63Cu", "quadrupole_coupling_size_MHz": 52.2, "highest_NQR_line_MHz": 26.1}, "O1": {"Vzz_1e21_V_per_m2": 2.21, "asymmetry": 0.0, "isotope": "17O", "quadrupole_coupling_size_MHz": 1.37, "highest_NQR_line_MHz": 0.41}, "O2": {"Vzz_1e21_V_per_m2": 5.99, "asymmetry": 0.0, "isotope": "17O", "quadrupole_coupling_size_MHz": 3.71, "highest_NQR_line_MHz": 1.11}, "O3": {"Vzz_1e21_V_per_m2": 9.23, "asymmetry": 0.31, "isotope": "17O", "quadrupole_coupling_size_MHz": 5.71, "highest_NQR_line_MHz": 1.68}}}, "ground_state": {"method": "r²SCAN+U", "program": "dft", "energy_above_hull_meV_per_atom": 13, "magnetic_order": "antiferromagnetic"}, "notes_on_the_results": {"notes": ["By Löwdin's projections, Cu1's d orbitals hold 9.69 electrons, and dxy + dx²−y² − (dxz + dyz)/2 − dz² is +0.25, with z along the axis of Vzz; Cu2's d orbitals hold 9.31 electrons, and dxy + dx²−y² − (dxz + dyz)/2 − dz² is −0.55, with z along the axis of Vzz. These counts move charge from anions to cations, so they compare only between sites with like neighbours, and to about 0.03 electron. A positive imbalance makes Vzz more positive, but uneven p orbitals, which aren't counted, often outweigh it.", "The remaining notes are on the crystal's structure and ground state.", "The electrons with a U may settle in several states, and this is the lowest that a search found in this cell.", "The ground state's band edges weren't searched for again with spin–orbit coupling, so its gap with that may be too wide."]}, "run_times": {"this_property": ["r²SCAN+U single point with electric field gradients (32 atoms, 100 k-points, spin-polarised): 93 s on 16 vCPUs (AMD EPYC).", "r²SCAN+U single point (32 atoms, 100 k-points, spin-polarised): 90 s on 16 vCPUs (AMD EPYC).", "Together these used 49 vCPU-minutes."]}}